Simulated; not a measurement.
{"formula": "Cr2Pd9Sn", "space_group": "P4/mmm", "property": "relaxed structure and formation energy", "method": {"name": "r²SCAN", "program": "dft", "known_error": "On magnetic metals in our tests, it missed measured formation enthalpies by 0.08 eV per atom and volumes by 2% on average. Its competing phases and elements may have used any of our builds. Put on one zero, their energies agreed within 0.13 meV per atom in nine of ten, but about one magnetic run in fifty ended in another state."}, "notes": ["A learned potential took the relaxation's first steps, and DFT finished it. No distortion of lower symmetry was looked for, except any that an order of spins or orbitals brings, so the crystal may be unstable against one.", "The values with spin–orbit coupling rest on a further run, with no atom moved and the spins started along c. All the others leave it out.", "The hull is built from a list of measured and predicted phases of these elements, in the same method. Most of those were relaxed by a learned potential and then loosely by DFT, which in a few left the potential's cell as it was.", "In our tests the cohesive energies of 22 transition metals missed by 0.4 eV per atom on average, and a compound carries its elements' errors in proportion.", "The states at the Fermi level are averaged over about 0.1 eV.", "A label such as Pd1 counts that element's sites, in the structure's order.", "Our list of phases has no other structure of this formula, so none was compared.", "r²SCAN puts the magnetic metals Cr, Fe and Co too low in energy beside many of their compounds, so one that has been made can seem unstable, most of all where that element is among its competing phases. In our tests, the formation energies of CoSb, Co₂P, Zr₂Co, HfCo₂, FeGe, FeSi and Cr₃Si lay about 0.1 to 0.2 eV per atom above measured ones, but those of Pt's alloys with Cr or Fe (CrPt₃, FePt, FePt₃ and Fe₃Pt) lay about as far below. r²SCAN puts grey tin, the reference for Sn, about 0.1 eV per atom too far below white tin, the metal (against the real difference in Mehl et al., arXiv:2010.07168). So a metal's formation energy can be about 0.1 eV too high for each Sn atom, as our fit to measured intermetallics also finds, with a wide scatter. That changes its energy above the hull only where elemental Sn is a competing phase.", "r²SCAN can give a metal moments that are too large, or that the real one lacks, and can choose the wrong order."], "structure": {"cell": {"a": 3.943, "c": 11.706}, "sites": [["Cr", "2g", 0, 0, 0.3385], ["Pd", "1c", 0.5, 0.5, 0], ["Pd", "2e", 0, 0.5, 0.5], ["Pd", "2h", 0.5, 0.5, 0.3364], ["Pd", "4i", 0, 0.5, 0.1723], ["Sn", "1a", 0, 0, 0]], "relaxed_in": "r²SCAN", "before_relaxation": {"source": "a calculated one from the Alexandria database", "space_group": "P4/mmm", "cell": {"a": 3.96, "c": 11.826}, "sites": [["Cr", "2g", 0, 0, 0.3392], ["Pd", "1c", 0.5, 0.5, 0], ["Pd", "2e", 0, 0.5, 0.5], ["Pd", "2h", 0.5, 0.5, 0.3366], ["Pd", "4i", 0, 0.5, 0.1737], ["Sn", "1a", 0, 0, 0]]}}, "values": {"formation_energy_eV_per_atom": -0.263, "energy_above_hull_meV_per_atom": 11, "cohesive_energy_eV_per_atom": 4.19, "band_gap_eV": 0.0, "states_at_fermi_level_per_eV_per_atom": 0.92, "unenhanced_sommerfeld_coefficient_mJ_per_K2_per_mol_of_atoms": 2.16, "density_g_per_cm3": 10.77, "volume_Å3_per_atom": 15.17, "magnetic_order": "antiferromagnetic", "kind_of_order_is_decided_in_this_method": true, "net_moment_μB_per_formula_unit": 0.0, "formation_energy_with_spin_orbit_eV_per_atom": -0.261, "band_gap_with_spin_orbit_eV": 0.0, "states_at_fermi_level_with_spin_orbit_per_eV_per_atom": 0.89, "dimensions_of_bonding": 3, "is_polar": false, "nearest_neighbours_Å": {"Cr–Pd": 2.73, "Pd–Pd": 2.75, "Pd–Sn": 2.79}, "neighbours": {"Cr": "12 Pd (4 at 2.73, 4 at 2.77 and 4 at 2.79 Å) [cuboctahedron]", "Pd1": "4 Sn at 2.79 Å and 8 Pd at 2.82 Å [cuboctahedron]", "Pd2": "4 Cr at 2.73 Å and 8 Pd (4 at 2.75 and 4 at 2.79 Å) [cuboctahedron]", "Pd3": "8 Pd at 2.75 Å and 4 Cr at 2.79 Å [cuboctahedron]", "Pd4": "8 Pd (2 at 2.75, 4 at 2.79 and 2 at 2.82 Å), 2 Cr at 2.77 Å and 2 Sn at 2.82 Å [cuboctahedron]", "Sn": "12 Pd (4 at 2.79 and 8 at 2.82 Å) [cuboctahedron]"}, "shortest_distances_of_other_pairs_Å": {"Cr–Cr": 3.78, "Sn–Sn": 3.94, "Cr–Sn": 3.96}, "lowest_mixture_of_other_formulas": [{"formula": "CrPd3", "space_group": "Pm-3m", "share_of_atoms": 0.667, "formation_energy_eV_per_atom": -0.161, "structure_is_from": "the Materials Project"}, {"formula": "Pd3Sn", "space_group": "Pm-3m", "share_of_atoms": 0.333, "formation_energy_eV_per_atom": -0.5, "structure_is_from": "the Materials Project"}], "energy_above_that_mixture_meV_per_atom": 11}, "notes_on_the_results": {"notes": ["The formation energy is relative to antiferromagnetic bcc Cr, fcc Pd (ferromagnetic in r²SCAN, unlike the real metal; the moments lower that metal by about 10 meV per Pd atom) and grey Sn."]}, "run_times": {"relaxation_and_ground_state": ["The learned potential PET-OMat, first guess at the structure, which DFT may not use (12 atoms): 8 s on 4 vCPUs (Intel Xeon).", "r²SCAN single point, 6 runs (12 atoms, spin-polarised): from 11 s (50 k-points) to 31 s (243 k-points, light settings) on 4 vCPUs (Intel Xeon), summing to 2.1 min.", "r²SCAN single point, 12 runs (spin-polarised): from 9 s (24 atoms, 100 k-points, light settings) to 20 s (24 atoms, 243 k-points) on 16 vCPUs (AMD EPYC), summing to 2.9 min.", "r²SCAN relaxation, 2 runs (12 atoms, spin-polarised): 16 s (196 k-points, 6 steps) and 18 s (486 k-points, 4 steps) on 16 vCPUs (AMD EPYC).", "r²SCAN single point with band energies (24 atoms, 243 k-points, bands at 65 k-points, spin-polarised): 99 s on 16 vCPUs (Intel Xeon).", "r²SCAN single point with density of states (24 atoms, 64 k-points, 512-point k-mesh for the density of states, spin-polarised): 53 s on 16 vCPUs (Intel Xeon).", "r²SCAN+SOC single point with density of states (24 atoms, 64 k-points, 512-point k-mesh for the density of states): 94 s on 16 vCPUs (AMD EPYC).", "Together these used 2.2 vCPU-hours."]}}